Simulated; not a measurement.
{"formula": "Pt2Si", "space_group": "I4/mmm", "property": "surface energy and work function", "of": {"face": "(1 1 2)", "termination": "Pt2Si, with Pt2Si at 2.04 Å beneath it as cut"}, "method": {"name": "r²SCAN on a slab", "program": "dft", "known_error": "In our r²SCAN tests, work functions were 0.2 eV too low on average and up to 0.7 (37 faces of 16 crystals), and five elements' mean surface energies within 21% of measurement; compounds' are untested."}, "notes": ["The surface stress is rough: in our test on one face of a metal, it went from 0.8 to 1.9 N/m with the mesh and the thickness.", "The cut breaks 17.6 Pt–Pt (2.79 to 2.98 Å) and 17.6 Pt–Si (2.47 Å) bonds per nm², for the two new faces together.", "The slab is bare and stoichiometric. A learned potential (PET-OMat) chose its cut and starting positions, from which r²SCAN relaxed it. A reconstruction may have been missed, and no other thickness was tried.", "The values leave out spin–orbit coupling."], "values": {"surface_energy_J_per_m2": 1.52, "work_function_eV": 5.25, "tensile_surface_stress_averaged_over_directions_N_per_m": 1.2, "outer_atoms_move_out_from_slab_middle_A": {"Si": -0.02, "Pt": -0.14}}, "measured": ["Measured on Pt2Si (I4/mmm): work function 5.6 eV.", "Measured on Pt2Si (I4/mmm): work function 5.6 eV (approximate mid-value of reported values)."], "structure": {"cell": {"a": 3.945, "c": 5.952}, "sites": [["Pt", "4d", 0, 0.5, 0.25], ["Si", "2a", 0, 0, 0]], "relaxed_in": "r²SCAN", "starting_structure": "a measured one from the Crystallography Open Database", "slab": {"atoms": 24, "thickness_A": 16.3, "surface_cell": {"a": 4.08, "b": 5.58, "gamma": 90.0}}}, "ground_state": {"method": "r²SCAN", "program": "dft", "energy_above_hull_meV_per_atom": 0, "magnetic_order": "none"}, "run_times": {"this_property": ["The learned potential PET-OMat, first guess at the structure, which DFT may not use (3 atoms): 10 s on 4 vCPUs (AMD EPYC).", "The learned potential PET-OMat, screening and relaxations of candidate slabs, 3 runs (at most 112 atoms): from 22 s (1 face) to 97 s (13 faces) on 16 vCPUs (Intel Xeon), summing to 2.5 min.", "r²SCAN relaxation in a fixed cell, 3 runs (cell with vacuum): from 72 s (15 atoms, 100 k-points, 5 steps) to 2.1 min (24 atoms, 63 k-points, 4 steps) on 16 vCPUs, summing to 5.2 min.", "r²SCAN single point, 4 runs: from 25 s (6 atoms, 2,200 k-points) to 91 s (30 atoms, 100 k-points, cell with vacuum) on 16 vCPUs (AMD EPYC), summing to 3.3 min.", "r²SCAN single point, 2 runs (3 atoms): 42 s (3,920 k-points) and 50 s (4,480 k-points) on 4 vCPUs (Intel Xeon).", "Together these used 3.1 vCPU-hours.", "These runs were for 3 cuts of its faces together."]}}